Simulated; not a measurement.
{"formula": "Rb3AuBr6", "space_group": "Immm", "property": "band gap", "method": {"name": "HSE06, without phonons or spin–orbit coupling, but for the values that name the coupling", "program": "dft", "known_error": "In our one test on a compound with trivalent Cu, Ag or Au, the mixed-valent AgO, HSE06's gap was a few tenths of an eV narrower than the measured one, though it often overstates other metals' gaps between d levels."}, "notes": ["HSE06's band edges were sought on its k-mesh, at points where the ground state's bands lie at or near their edges, and where its own levels pointed to a narrower gap. So a place that symmetry doesn't fix is usually taken from those bands, and is only rough.", "The change that spin–orbit coupling makes to the gap is from HSE06 made self-consistent with it.", "Coordinates of k are in the reciprocal axes of the conventional cell."], "caution": "The crystal's structure or ground state is in some doubt; see the notes after the results.", "values": {"band_gap_eV": 1.57, "gap_type": "indirect", "valence_top_at": "zone-boundary point k = (0, 0, 1)", "conduction_bottom_at": "near k = (0, 0.53, 0)", "least_direct_gap_eV": 1.64, "least_direct_gap_at": "zone-boundary point k = (0, 0.5, 0.5)", "band_gap_with_spin_orbit_eV": 1.53, "least_direct_gap_with_spin_orbit_eV": 1.6}, "structure": {"cell": {"a": 4.85, "b": 7.315, "c": 19.576}, "sites": [["Rb", "2a", 0, 0, 0], ["Rb", "4j", 0.5, 0, 0.3071], ["Au", "2c", 0.5, 0.5, 0], ["Br", "4i", 0, 0, 0.1908], ["Br", "8l", 0, 0.2365, 0.411]], "relaxed_in": "r²SCAN+rVV10", "starting_structure": "a calculated one from the Alexandria database"}, "ground_state": {"method": "r²SCAN+rVV10", "program": "dft", "energy_above_hull_meV_per_atom": 23, "band_gap_eV": 0.99, "band_gap_with_spin_orbit_eV": 0.95, "magnetic_order": "none"}, "notes_on_the_results": {"notes": ["In hindsight, the test on AgO probably shows no error of HSE06's.", "The remaining notes are on the crystal's structure and ground state.", "The crystal's relaxation began in space group P2_1/c with 20 atoms in the primitive cell, and ended within 0.03 Å of the higher symmetry of space group Immm.", "Learned potentials relaxed some other structures of this formula and put them higher, and DFT didn't calculate them, so one may still be lower."]}, "run_times": {"this_property": ["HSE06 single point with band energies, 2 runs (10 atoms): 10 s (15 k-points, bands at 3 k-points) and 32 s (48 k-points, bands at 4 k-points) on 16 vCPUs (Intel Xeon).", "HSE06+SOC single point with band energies (10 atoms, 15 k-points, bands at 3 k-points): 1.9 min on 16 vCPUs (Intel Xeon).", "Together these used 42 vCPU-minutes."]}}